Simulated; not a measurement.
{"formula": "Tl3CoCl5", "space_group": "I4/mcm", "property": "phonon spectrum", "method": {"name": "harmonic phonons by finite displacements in r²SCAN+U+rVV10", "program": "Our DFT code for the forces and phonopy 4.13 for the interpolation, with our own scripts for the force constants and sums", "known_error": "In our tests of r²SCAN, 11 of 136 crystals with a measured structure had an imaginary mode, and in 7 crystals whose lowest mode was at 20i to 73i cm⁻¹, VASP's lay within 9 cm⁻¹ of it."}, "notes": ["The force constants are from frozen waves at 4 distinct wavevectors, on a superlattice that is at least 16 Å across.", "The LO–TO splitting is from Born charges and ε∞ found by perturbation theory in our DFT code with PBEsol+U, on the crystal as relaxed in PBEsol+U, with a U of 3.32 eV on Co, so the longitudinal modes and the highest frequency are less sure than the rest.", "The optical frequencies at Γ are without the shift of the longitudinal modes.", "The zone's boundary is listed only where a wave doubles the cell.", "The dispersion's lines are in the reciprocal axes of the conventional cell, and run from Γ up to the wave that doubles the primitive cell. A point with * is interpolated, which is least sure for the lowest branches, and can make a real mode imaginary. At ζ = 0 the longitudinal modes have their shift for that direction.", "A negative frequency is an imaginary one.", "Wavevectors q are in the reciprocal axes of the conventional cell.", "The vibrations are calculated without spin–orbit coupling, which can shift them with such heavy atoms.", "The remaining notes are on the crystal's structure and ground state.", "In our tests on five chlorides and bromides, the gap in r²SCAN with a U was up to 1.5 eV too narrow.", "r²SCAN+U+rVV10 can choose the wrong magnetic order, or give one to a crystal that really has none."], "caution": "Some of these results are doubtful; see the notes after them.", "structure": {"cell": {"a": 8.222, "c": 14.502}, "sites": [["Tl", "4a", 0, 0, 0.25], ["Tl", "8h", 0.1559, 0.6559, 0], ["Co", "4b", 0, 0.5, 0.25], ["Cl", "4c", 0, 0, 0], ["Cl", "16l", 0.1548, 0.6548, 0.3453]], "relaxed_in": "r²SCAN+U+rVV10 (U = 2.3 eV on Co)", "starting_structure": "a measured one from the Crystallography Open Database"}, "values": {"has_imaginary_modes": true, "most_imaginary_frequency_cm-1": -30, "most_imaginary_at": "q = (0, 0, 1)", "highest_frequency_cm-1": 333, "optical_frequencies_at_gamma_cm-1": [-22, 12, 29, 32, 32, 35, 35, 37, 37, 39, 39, 42, 50, 51, 54, 59, 59, 60, 63, 64, 69, 69, 71, 71, 75, 84, 92, 98, 98, 99, 100, 109, 109, 114, 114, 123, 124, 133, 133, 149, 151, 153, 153, 282, 282, 303, 303, 303, 303, 313, 314], "highest_longitudinal_frequency_at_gamma_cm-1": 332, "frequencies_at_zone_boundary_cm-1": {"q = (0, 0, 1)": [-30, 26, 26, 27, 29, 31, 31, 36, 36, 41, 42, 42, 43, 43, 43, 47, 53, 61, 63, 67, 67, 69, 69, 73, 73, 74, 82, 82, 87, 87, 91, 92, 94, 105, 111, 111, 113, 113, 113, 129, 131, 131, 143, 153, 153, 155, 284, 286, 301, 301, 305, 305, 314, 333], "q = (1/2, 1/2, 0)": [-22, 15, 18, 26, 28, 34, 34, 34, 35, 35, 40, 40, 42, 44, 55, 56, 56, 56, 57, 57, 63, 66, 68, 72, 74, 75, 77, 77, 82, 83, 84, 88, 104, 107, 109, 112, 112, 112, 116, 121, 135, 140, 147, 148, 163, 165, 283, 284, 300, 303, 305, 310, 314, 321], "q = (1/2, 0, 1/2)": [-11, -11, 25, 25, 28, 28, 34, 34, 37, 37, 39, 39, 41, 41, 50, 50, 56, 56, 57, 57, 67, 67, 71, 71, 73, 73, 76, 76, 81, 81, 96, 96, 99, 99, 113, 113, 116, 116, 132, 132, 139, 139, 147, 147, 151, 151, 283, 283, 302, 302, 308, 308, 318, 318]}, "dispersion_cm-1": {"(ζ, 0, 0)": {"ζ = 0": [-22, 0, 0, 0, 12, 29, 32, 32, 35, 36, 37, 37, 39, 39, 42, 50, 51, 54, 59, 60, 63, 64, 69, 69, 69, 71, 75, 84, 88, 92, 98, 98, 99, 100, 109, 113, 113, 123, 124, 133, 133, 143, 149, 151, 153, 155, 282, 283, 303, 303, 303, 313, 314, 316], "ζ = 1/2*": [-24, 15, 24, 28, 30, 31, 34, 34, 36, 38, 38, 41, 42, 42, 43, 45, 55, 56, 56, 59, 66, 68, 69, 72, 74, 74, 77, 78, 80, 84, 93, 95, 97, 103, 111, 113, 115, 117, 130, 134, 139, 140, 146, 148, 151, 152, 283, 283, 302, 304, 306, 312, 314, 320], "ζ = 1": [-30, 26, 26, 27, 29, 31, 31, 36, 36, 41, 42, 42, 43, 43, 43, 47, 53, 61, 63, 67, 67, 69, 69, 73, 73, 74, 82, 82, 87, 87, 91, 92, 94, 105, 111, 111, 113, 113, 113, 129, 131, 131, 143, 153, 153, 155, 284, 286, 301, 301, 305, 305, 314, 333]}, "(ζ, ζ, 0)": {"ζ = 0": [-22, 0, 0, 0, 12, 29, 32, 32, 35, 36, 37, 37, 39, 39, 42, 50, 51, 54, 59, 60, 63, 64, 69, 69, 69, 71, 75, 84, 88, 92, 98, 98, 99, 100, 109, 113, 113, 123, 124, 133, 133, 143, 149, 151, 153, 155, 282, 283, 303, 303, 303, 313, 314, 316], "ζ = 1/4*": [-21, 14, 19, 24, 25, 29, 32, 35, 36, 36, 36, 39, 41, 42, 43, 47, 53, 55, 58, 60, 61, 66, 71, 72, 72, 75, 76, 77, 85, 86, 90, 96, 97, 110, 112, 113, 114, 116, 117, 137, 137, 138, 142, 145, 159, 162, 282, 283, 302, 303, 304, 312, 314, 318], "ζ = 1/2": [-22, 15, 18, 26, 28, 34, 34, 34, 35, 35, 40, 40, 42, 44, 55, 56, 56, 56, 57, 57, 63, 66, 68, 72, 74, 75, 77, 77, 82, 83, 84, 88, 104, 107, 109, 112, 112, 112, 116, 121, 135, 140, 147, 148, 163, 165, 283, 284, 300, 303, 305, 310, 314, 321]}, "(0, 0, ζ)": {"ζ = 0": [0, 0, 0, 12, 22, 29, 32, 32, 35, 35, 37, 37, 39, 39, 42, 50, 51, 54, 59, 59, 60, 63, 69, 69, 70, 71, 71, 75, 92, 98, 98, 99, 100, 107, 109, 109, 114, 114, 124, 133, 133, 136, 149, 151, 153, 153, 282, 283, 303, 303, 303, 303, 313, 332], "ζ = 1/2*": [-18, 17, 17, 22, 29, 33, 33, 33, 36, 36, 37, 37, 42, 42, 42, 44, 54, 56, 62, 62, 62, 69, 69, 72, 72, 72, 75, 75, 93, 93, 93, 95, 100, 104, 110, 110, 113, 113, 119, 132, 132, 132, 147, 152, 153, 153, 283, 284, 301, 301, 305, 305, 314, 333], "ζ = 1": [-30, 26, 26, 27, 29, 31, 31, 36, 36, 41, 42, 42, 43, 43, 43, 47, 53, 61, 63, 67, 67, 69, 69, 73, 73, 74, 82, 82, 87, 87, 91, 92, 94, 105, 111, 111, 113, 113, 113, 129, 131, 131, 143, 153, 153, 155, 284, 286, 301, 301, 305, 305, 314, 333]}}, "density_of_states": {"bin_width_cm-1": 20, "percent_of_modes": [2, 17, 14, 16, 9, 10, 6, 7, 1, 0, 0, 0, 0, 0, 4, 10, 1], "percent_imaginary": 2.1}, "mean_frequency_cm-1": null, "zero_point_energy_meV_per_atom": null, "vibrational_entropy_J_per_K_mol_atoms": null, "isochoric_heat_capacity_J_per_K_mol_atoms": null}, "ground_state": {"method": "r²SCAN+U+rVV10", "program": "our DFT code", "energy_above_hull_meV_per_atom": 3, "magnetic_order": "antiferromagnetic"}, "notes_on_the_results": {"notes": ["There are imaginary modes at 4 of the 4 wavevectors that were calculated. The lowest calculated mode is 30i cm⁻¹ at the zone-boundary point q = (0, 0, 1). It has 62% of its kinetic energy on Tl and 38% on Cl, and moves the atoms mostly along c. Cl moves furthest. So the crystal would distort at 0 K, unless zero-point motion prevents it. Heat can make such a structure stable, which harmonic phonons can't show.", "The sums over the modes don't count as values, since they need every mode to be real. With every imaginary mode, which is 2.1% of all, taken as a real one of the same size, the sums over the zone give a mean frequency of 109 cm⁻¹, a zero-point energy of 20.3 meV per atom, and at 298 K an entropy of 49.1 and a heat capacity of 24.1 J/(K·mol of atoms). The lowest gap in the spectrum runs from 165 to 282 cm⁻¹.", "The forces are those of its calculated antiferromagnetic order at 0 K."]}, "run_times": {"this_property": ["Our DFT code, r²SCAN+U+rVV10 single point, 42 runs (spin-polarised): from 23 s (18 atoms, 4×4×4 k-mesh) to 2.1 min (36 atoms, 32 k-points) on 16 vCPUs (AMD EPYC), summing to 62 min.", "Our DFT code, PBEsol+U single point, 4 runs (18 atoms, spin-polarised): from 12 s (16 k-points, light settings) to 20 s (3×3×3 k-mesh) on 4 vCPUs (AMD EPYC), summing to 63 s.", "Our DFT code, PBEsol+U search for the lowest filling of the orbitals, 2 runs (18 atoms, 9 k-points, spin-polarised, light settings): 11 to 29 s each on 4 vCPUs (AMD EPYC).", "Our DFT code, PBEsol+U relaxation, 2 runs (18 atoms, spin-polarised): 13 s (3×3×3 k-mesh, 5 steps) and 15 s (75 k-points, 2 steps) on 16 vCPUs (AMD EPYC).", "Our DFT code, PBEsol+U single point with band energies, 6 runs (18 atoms, 75 k-points, spin-polarised): from 15 s (bands at 12 k-points) to 24 s (bands at 38 k-points) on 16 vCPUs (AMD EPYC), summing to 1.8 min.", "Our DFT code, PBEsol+U DFPT permittivity and Born charges with their ground state (18 atoms, 32 k-points, further k-points of its own for the field's response, spin-polarised): 63 s on 16 vCPUs (AMD EPYC).", "phonopy, phonon spectrum and thermal properties from given force constants (18 atoms): 3 s on 4 vCPUs (AMD EPYC).", "phonopy, phonon density of states from given force constants (18 atoms): 2 s on 4 vCPUs (AMD EPYC).", "phonopy, phonon dispersion from given force constants (18 atoms): 1 s on 4 vCPUs (AMD EPYC).", "Together these used 17 vCPU-hours."]}}